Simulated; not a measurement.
{"formula": "ScB3O6", "space_group": "C2", "property": "effective masses", "method": {"name": "r²SCAN without spin–orbit coupling or phonons, as the bare bands' conductivity masses, averaged over each edge's carriers at 300 K", "program": "The DFT code and BoltzTraP2 26.3.1", "known_error": "In our tests against HSE06 with spin–orbit coupling, r²SCAN's mean masses were 8% off for the electrons of 12 semiconductors and 13% off for the holes of nine, which were mostly too light."}, "notes": ["A carrier's mass is the harmonic mean over directions.", "The distance to the next band is the least at one k-point, among the states within 0.1 eV of the edge.", "Values are capped at 50 mₑ. A heavier mass is only rough, and the interpolation's noise can make it far too light.", "Coordinates of k are in the reciprocal axes of the conventional cell.", "The remaining notes are on the crystal's structure and ground state.", "The gap in r²SCAN is typically 20 to 30% too narrow, by our tests."], "values": {"electron_mass_mₑ": 2.8, "electron_masses_by_direction_mₑ": {"along a": 1.7, "along b": 2.1, "normal to the ab plane": "over 50"}, "electron_density_of_states_mass_mₑ": 4.0, "effective_density_of_conduction_states_at_300_K_per_cm3": 2e+20, "conduction_bottom_at": "Γ", "distance_to_the_next_conduction_band_eV": 0.67, "hole_mass_mₑ": 2.5, "hole_masses_by_direction_mₑ": {"along c": 1.5, "along b": 3.2, "normal to the bc plane": 3.8}, "hole_density_of_states_mass_mₑ": 2.5, "effective_density_of_valence_states_at_300_K_per_cm3": 1e+20, "valence_top_at": "zone-boundary point k = (1, 0, 0)", "distance_to_the_next_valence_band_eV": 0.57}, "structure": {"cell": {"a": 6.078, "b": 5.854, "c": 6.479, "beta": 94.95}, "sites": [["Sc", "2a", 0, 0, 0], ["B", "2b", 0, 0.8787, 0.5], ["B", "4c", 0.2181, 0.1877, 0.7052], ["O", "4c", 0.0531, 0.0212, 0.6874], ["O", "4c", 0.1869, 0.7414, 0.4657], ["O", "4c", 0.2458, 0.7659, 0.0943]], "relaxed_in": "r²SCAN", "starting_structure": "a calculated one, made by putting other elements into a structure from the Materials Project or the Crystallography Open Database and relaxing it with the learned potential PET-OMat"}, "ground_state": {"method": "r²SCAN", "program": "dft", "energy_above_hull_meV_per_atom": 42, "magnetic_order": "none"}, "notes_on_the_results": {"notes": ["Electrons, whose edge lies at Γ: 1.73 mₑ along a, 2.06 along b and 73 normal to the ab plane, with a harmonic mean of 2.79. Their density-of-states mass, with all bands and valleys, is 3.95 mₑ. At the edge's own wavevector, the next band lies 0.97 eV higher. Among the states within 0.1 eV of the edge, that vertical distance falls to about 0.67 eV."]}, "run_times": {"this_property": ["r²SCAN single point with band energies, 2 runs (10 atoms, 96 k-points): 13 s (bands at 99 k-points) and 18 s (bands at 141 k-points) on 4 vCPUs (AMD EPYC).", "r²SCAN single point with band energies, 3 runs (10 atoms, 96 k-points): from 8 s to 10 s (both of those: bands at 320 k-points) on 16 vCPUs (AMD EPYC), summing to 28 s.", "BoltzTraP2, band interpolation and Boltzmann transport (10 atoms, 4 bands, 495 irreducible k-points): 7 s on 4 vCPUs (AMD EPYC).", "Together these used 10 vCPU-minutes."]}}